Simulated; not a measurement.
{"film": "amorphous In–Ga–Zn oxide (In:Ga:Zn = 2:1:1)", "defect": "one added H", "method": "Plane-wave PAW DFT in VASP 6.6.1, with the potentials In_d, Ga_d_GW, Zn, O and H, at 450 eV, in a periodic amorphous cell of about 72 metal atoms, made self-consistent at the one k-point (¼, ¼, ¼). Each run begins with a rough one in PBEsol, which in a charged cell gives a BRMIX warning, as it starts from neutral atoms. Every run is a single point at a structure that r²SCAN relaxed in our DFT code, in a cell that a learned potential had quenched. A defect's structure is a minimum from a search about one site. It needn't be the lowest there, nor its charge the stable one. The cell has one defect for about 100 O, and a uniform background cancels any charge. Its O are matched to the perfect film's by the least movement, which also names any vacant site, and a distance from the defect is from the nearest of that site and its H. r²SCAN and LAK are meta-GGAs, and HSE06 is a screened hybrid. A quadrupole coupling, as NMR sees it, is C_Q = eQV_zz/h, where V_zz is the largest principal value in size of the electric field gradient at the nucleus, with the atoms at rest and no spin. η is that tensor's asymmetry, from 0 to 1, and near 1 the sign of C_Q means little. Q is 2.85783 for ²H, −25.58 for ¹⁷O, 772 for ¹¹⁵In, 107 for ⁷¹Ga and 122 for ⁶⁷Zn, in mb (Pyykkö, Mol. Phys. 116, 1328, 2018), the last good to 8%. The cores are frozen, so their polarisation is left out. The atoms described are any H, any hydroxyl's O, the nearest metal to any H on metal and, where electrons are trapped, the nearby metal or pair of metals whose spheres gain most s electrons in r²SCAN. Beside an H, those must also match the metals that hold the electrons in our DFT code. If that leaves no O or no metal, the most changed one is added, which is that within 4 Å whose 1s level the defect moves most, up or down. In, Ga and Zn count as bonded to O within 2.65, 2.35 and 2.5 Å, and to H within 2.45, 2.2 and 2.25, and H to O within 1.3.", "film's_making": "The film is modelled by 8 cubic, periodic and stoichiometric cells of 171 atoms, with no surface and no hydrogen of their own. A learned potential cooled each from a melt, at 10 K/ps from 1,900 to 700 K, at no pressure. r²SCAN relaxed the cells to zero pressure, though a cube keeps a shear stress of about 1 GPa, and aged them: it put a vacancy (neutral, and +2) or a proton at each O, or a hydride beside each metal atom, relaxed, undid that and relaxed again, and kept any form that was over 0.04 eV lower with no O–O or metal–metal bond. A wider search can still find lower ones. A sputtered or ALD film isn't made so, and its structure may differ.", "known_errors": "Against PySCF's r²SCAN with all electrons in 11 small molecules, the gradients at In, Ga and Zn were on average 10 to 12% too small with the usual potentials, and 2 to 4% with semicore ones, which free the next s and p shells. With either they were about 4% too small at O, and 3% too large at H. In four cells of amorphous InGaZnO₄, semicore potentials raised In's by 10%, Ga's by 9% and Zn's by 4%. No value here is corrected for that. In five defects' cells with the usual potentials, a cutoff of 600 eV or four k-points moved an element's in r²SCAN by under 1% on average. No larger cell was tried, and no second code has repeated a film.", "lab_check": "Against seven measured couplings of Zn, Ga and O in crystalline oxides and hydroxides, r²SCAN's median miss was 20%, which misses our bar of 15%, LAK's 20% and HSE06's 18%. r²SCAN's were 20 to 26% too small at three Ga, 43% at the one Zn, and up to 17% too large at three O. With semicore potentials, which we tried afterwards, its median miss was 18%. We found none at In or H, or in a film.", "series": "Quadrupole couplings: added H atoms in amorphous In–Ga–Zn oxide (In:Ga:Zn = 2:1:1)", "cell": {"name": "cell 5, site 92", "atoms_with_no_defect": "In36 Ga18 Zn18 O99", "side_Å": 13.19, "film's_density_g/cm³": 6.1}, "charge": "−1", "hydrogen_is": "H on metal", "atoms_within_4_Å_of_the_defect_or_described_below,_by_their_numbers_in_this_cell,_xyz_in_Å": "H 171: 0.00 0.00 0.00; In 9: 0.14 -0.96 1.46; In 30: -0.18 1.85 -0.28; O 119: -1.99 0.93 -1.09; O 92: -0.24 -1.49 -2.13; O 110: 1.57 -2.07 0.33; O 89: 0.94 1.43 -2.05; Ga 41: -1.95 -0.66 -1.90; O 165: -0.54 2.12 1.82; O 167: 1.61 0.33 2.45; O 100: -1.07 -2.64 0.91; O 98: -2.01 -0.47 2.26; O 115: 1.76 2.63 0.29; In 12: 0.12 -3.31 -0.72; Ga 45: 3.19 -1.34 0.11; In 31: 1.22 -0.14 -3.29; Ga 46: 2.33 2.02 1.88; Zn 54: -2.35 1.74 2.22; O 168: 3.61 0.37 -0.60; O 72: -3.17 -1.69 -1.05; In 32: -3.05 -1.97 1.02; O 105: -1.13 3.52 -1.14; O 88: 0.14 -1.83 3.42; In 23: 2.80 2.27 -1.52", "about_this_form": ["This form came from a search for H on metal, which usually isn't the lowest at this charge: in r²SCAN a hydroxyl beside a metal–metal bond is often lower."], "nuclei": [{"nucleus": "²H of atom 171", "is": "an H on metal", "neighbours_(and_how_many_O_each_metal_has)": "In at 1.75 Å (5 O), In at 1.88 Å (5 O); nearest O at 2.46 and 2.61 Å", "C_Q_MHz": {"r²SCAN": 0.079, "LAK": 0.082, "HSE06": 0.08}, "η": {"r²SCAN": 0.23, "LAK": 0.24, "HSE06": 0.24}}, {"nucleus": "¹⁷O of atom 165", "is": "the most changed O within 4 Å", "neighbours_(and_how_many_O_each_metal_has)": "Zn at 1.89 Å (5 O), Zn at 2.06 Å (5 O), In at 2.14 Å (5 O), In at 2.47 Å (5 O)", "from_the_defect_Å": 2.85, "in_the_perfect_film": "Zn at 1.94 Å (5 O), In at 2.05 Å (5 O), In at 2.09 Å (6 O)", "moved_from_there_Å": 0.96, "in_the_perfect_film_in_r²SCAN": {"C_Q_MHz": 4.52, "η": 0.3}, "C_Q_MHz": {"r²SCAN": 2.2, "LAK": 2.08, "HSE06": 2.26}, "η": {"r²SCAN": 0.38, "LAK": 0.32, "HSE06": 0.45}}, {"nucleus": "¹¹⁵In of atom 9", "is": "the nearest metal to an H on metal", "neighbours": "O at 2.12, 2.14, 2.15, 2.19 and 2.35 Å; H at 1.75 Å; nearest metal Ga at 2.97 Å", "from_the_defect_Å": 1.75, "in_the_perfect_film": "O at 2.09, 2.09, 2.13, 2.15, 2.26 and 2.45 Å; nearest metal Ga at 2.96 Å", "moved_from_there_Å": 0.23, "in_the_perfect_film_in_r²SCAN": {"C_Q_MHz": -185, "η": 0.75}, "C_Q_MHz": {"r²SCAN": -218, "LAK": -219, "HSE06": -226}, "η": {"r²SCAN": 0.32, "LAK": 0.33, "HSE06": 0.32}}], "other_atoms_within_4_Å": {"columns": "the atom (and its neighbours), its distance from the defect in Å, C_Q in MHz in the perfect film in r²SCAN, the same here in r²SCAN, LAK and HSE06, and η here in r²SCAN", "rows": ["In 30 (5 O and 1 H, was 5 O) 1.88 170 60 61 61 0.67", "O 119 (InGaZn) 2.46 4.40 4.09 3.75 4.27 0.83", "O 92 (In3Ga) 2.61 1.50 1.69 1.64 1.69 0.91", "O 110 (In2Ga) 2.61 5.09 4.81 4.43 5.06 0.91", "O 89 (In3) 2.67 4.74 4.70 4.33 4.96 0.61", "Ga 41 (4 O) 2.80 16.4 18.2 18.2 18.9 0.54", "O 167 (In2GaZn) 2.95 -2.29 -2.03 -1.98 -2.10 0.57", "O 100 (In4) 2.99 1.84 2.02 1.87 2.13 0.92", "O 98 (In2GaZn) 3.07 2.87 2.63 2.56 2.67 0.44", "O 115 (In2Ga) 3.17 -3.57 -3.74 -3.53 -3.85 0.80", "In 12 (6 O) 3.39 280 220 218 231 0.58", "Ga 45 (4 O) 3.46 -18.3 -21.0 -21.1 -21.9 0.58", "In 31 (5 O) 3.51 -285 -286 -284 -301 0.77", "Ga 46 (4 O) 3.61 22.7 21.2 21.2 22.2 0.61", "Zn 54 (5 O) 3.67 -25.9 -38.4 -38.9 -40.1 0.60", "O 168 (In3Ga) 3.67 -3.31 -3.55 -3.47 -3.57 0.02", "O 72 (In2Ga) 3.74 4.37 4.42 4.06 4.63 0.24", "In 32 (6 O, was 5 O) 3.77 294 253 249 264 0.84", "O 105 (InGaZn2) 3.87 2.58 -2.81 -2.79 -2.86 0.88", "O 88 (InGa2) 3.88 4.40 4.43 4.17 4.59 0.43", "In 23 (6 O) 3.91 114 124 122 131 0.65"]}, "run_times": ["r²SCAN ground state, with core levels and field gradients, in VASP, 2 runs (171 to 172 atoms): 644 to 950 s each on 16 vCPUs (AMD EPYC, Intel Xeon).", "LAK ground state, with core levels and field gradients, in VASP (172 atoms): 910 s on 16 vCPUs (Intel Xeon).", "HSE06 ground state, with core levels and field gradients, in VASP (172 atoms): 3,454 s on 16 vCPUs (Intel Xeon)."]}